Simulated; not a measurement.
{"film": "amorphous LaAlO₃", "guest": "V", "charge": "+3", "method": "Plane-wave PAW DFT in our DFT code, at Γ, in fixed periodic cells with one added atom of the guest. Many starts were proposed by a learned potential, and r²SCAN found every structure here, with a cutoff of 330 eV, coarse grids and a held total spin. Energies are single points at those structures, with a free spin and the program's search for lower electronic states, in r²SCAN, r²SCAN+rVV10 and PBEsol at 570 eV, and in HSE06 and DD-PBE0 at 510 eV. (The cutoffs are smooth, and the program's warnings quote their upper ends, 10% higher.) Another method may prefer another site, spin or path than r²SCAN's. DD-PBE0 is PBE0 with 1/ε∞ of exact exchange, here 0.29. A full shell with a wide gap was tested for a magnetic state only in r²SCAN. There is no spin–orbit coupling, and no thermal or zero-point term. A cell's highest filled and lowest empty Kohn–Sham levels are given where they lie at the guest, shifted for its images, which can put them outside the gap.", "cells": "The film is modelled by 6 periodic cells, with no surface, which were chosen from 8 for a low energy and a wide gap. First the learned potential PET-MAD-S 1.6 quenched them from the melt at a median rate of about 60 K/ps, with springs to keep hot anions from pairing. r²SCAN, in an earlier build of our DFT code, then aged each by keeping whichever of over 100 local disturbances lowered it, and r²SCAN+rVV10 relaxed it to zero stress. This record uses 2 of them.", "check_against_measurements": "This film and charge haven't been checked. In the method's main check, which it missed, singly charged ions' barriers in SiO₂ and As₂Se₃ were about a quarter too low. Six looser comparisons were from 56% too low to 31% too high, and four disputed or doubtful measurements were missed by factors of 2 to 9.", "known_errors": "Cells' barriers scatter by a median 21% of their mean. A missed chain leaves a barrier too high, and a missed site too low. Searched twice as hard from another seed, 11 barriers under 2.8 eV moved by a mean of 7% (37% at worst). Higher ones are usually too high: 11 moved by a mean of 12% (39% at worst), mostly downwards. The RPA, at r²SCAN's structures, differed from 113 full shells' barriers by a mean of 4%, and VASP's r²SCAN from 14 barriers by 1%. In cells four times as large, 9 barriers at charge +1 moved by a mean of 1.4%, and 3 other saddles weren't found again. Real films have rarer and deeper traps, and other defects, than a few small cells do.", "film_alone": {"atoms_in_a_cell": {"Al": 21, "La": 21, "O": 63}, "density_g_per_cm3": 4.99, "r²SCAN_permittivity_at_Γ_as_a_median_of_three_cells": {"static": 16.14, "optical": 3.48}, "gap_at_Γ_eV": {"r²SCAN": 4.15, "r²SCAN+rVV10": 4.06, "PBEsol": 3.61, "HSE06": 5.2, "DD-PBE0": 6.3}}, "definitions": "A cell's barrier is the highest top on the lowest chain of hops found that takes the guest from its lowest site to a site at least 10 Å away, and counts from the lowest site. The search, in r²SCAN, pulled the guest from the low sites in many directions, ran elastic bands between some of them, converged the saddles that mattered, and relaxed to both sides of each. The other methods were run only at the first site and r²SCAN's one or two highest tops, so they can miss their own highest. It's that atom's own barrier, with no field and no other defect. The charge is the whole cell's, and the barrier has no correction for its images. The film's strain energy is that of its atoms as they stand, with the guest taken away, over the untouched film. Its lasting change compares the last site with the first, each emptied and relaxed. Two of the film's atoms count as bonded up to 0.33 Å over their covalent radii's sum, unless both are Si, Ge, B or P and they share two or more N, O or C neighbours. A bond is listed as broken or made only if their distance also changes by over 0.5 Å, and a metal's contacts with metals, Si or Ge aren't listed.", "this_charge's_mean_energy_over_the_stablest_at_mid-gap_eV": {"r²SCAN": 0.0, "HSE06": 0.0}, "mean_barrier_eV": {"r²SCAN": 3.16, "r²SCAN+rVV10": 3.18, "PBEsol": 2.67, "HSE06": 3.13, "DD-PBE0": 3.21}, "methods_spread_percent_of_r²SCAN's": 17, "methods_agree_on_the_cells'_order": true, "rates": {"about": "log₁₀ of the rate a second of such a move, from each method's mean barrier, with an assumed prefactor of 10¹³ a second, no field, and the film and the charge unchanged. An error of 0.2 eV is 1.5 powers of ten at 400 °C.", "100 °C": {"r²SCAN": -29.7, "r²SCAN+rVV10": -29.9, "PBEsol": -23.1, "HSE06": -29.3, "DD-PBE0": -30.4, "r²SCAN's_slowest_and_fastest_cells": [-37.0, -22.4]}, "400 °C": {"r²SCAN": -10.7, "r²SCAN+rVV10": -10.8, "PBEsol": -7.0, "HSE06": -10.4, "DD-PBE0": -11.0, "r²SCAN's_slowest_and_fastest_cells": [-14.7, -6.6]}}, "by_cell": {"cell 1": {"search": "12 paths that a learned potential proposed, 505 pulls and 21 bands met 250 sites and 66 converged saddles, in 25,302 force calls, of which the last 3,804 gained little or nothing. It had gone on from a lower site that was found after it first ended.", "barrier_eV": {"r²SCAN": 2.62, "r²SCAN+rVV10": 2.65, "PBEsol": 2.17, "HSE06": 2.53, "DD-PBE0": 2.58}, "r²SCAN": {"lowest_site": {"film's_bonds_changed": {"broken": {"Al–O": 1, "La–O": 11}, "made": {"La–O": 12}}, "guest's_Bader_charge_e": 1.9, "cell's_moment_μB": 2.0, "guest's_Hirshfeld_moment_μB": 1.74, "highest_filled_level": {"share_on_the_guest": 0.73}, "lowest_empty_level": {"over_the_film's_valence_edge_eV": 2.24, "share_on_the_guest": 0.76}, "film's_strain_energy_eV": 6.16, "atoms_within_3.6_Å_of_the_guest_xyz": "O 0.69 -0.73 1.61; O 0.17 -1.59 -1.10; O -2.01 -0.05 -0.10; O -0.14 1.80 0.95; O -0.12 1.02 -1.86; La -1.59 2.74 -0.60; La -1.82 -0.61 -2.63; Al -0.71 -3.11 -0.78; Al 2.33 -1.28 1.98; La -1.40 -1.57 2.60; Al 1.25 1.89 -2.57; La 2.02 2.49 1.55; Al -3.48 0.20 0.83"}, "highest_top": {"distance_from_the_lowest_site_Å": 8.0, "film's_bonds_changed_since_then": {"broken": {"Al–O": 1, "La–O": 16}, "made": {"La–O": 12}}, "neighbours_Å": "O 1.77, O 1.92, O 1.92, O 2.11, O 2.34", "guest's_Bader_charge_e": 1.75, "cell's_moment_μB": 2.0, "guest's_Hirshfeld_moment_μB": 1.67, "highest_filled_level": {"over_the_film's_valence_edge_eV": 1.22, "share_on_the_guest": 0.69}, "lowest_empty_level": {"over_the_film's_valence_edge_eV": 2.88, "share_on_the_guest": 0.63}, "film's_strain_energy_eV": 7.53, "atoms_within_3.6_Å_of_the_guest_xyz": "O 0.75 -0.33 1.57; O 1.27 1.31 -0.62; O -1.87 -0.33 0.33; O -0.23 -1.80 -1.08; O -1.02 0.52 -2.04; Al -1.78 -0.95 -1.28; Al 0.55 1.44 -2.22; O -1.12 2.64 0.71; La 0.85 2.19 1.94; La 0.55 -3.03 0.95; La -2.60 0.32 2.35; La 3.29 -0.23 -1.28; O 2.94 -1.95 0.26"}, "hops": [{"top_eV": 2.1, "neighbours_at_the_top_Å": "O 1.83, O 1.85, O 1.91, O 2.05, O 2.58", "next_site_eV": 0.84, "neighbours_there_Å": "O 1.90, O 2.01, O 2.02, O 2.15, O 2.25, O 2.26", "guest_moves_Å": 3.8, "film's_largest_move_Å": 3.1, "lesser_sites_passed": 7}, {"top_eV": 2.17, "neighbours_at_the_top_Å": "O 1.80, O 1.93, O 1.96, O 2.08, O 2.59", "next_site_eV": 1.86, "neighbours_there_Å": "O 1.85, O 1.94, O 2.03, O 2.03, O 2.14", "guest_moves_Å": 1.0, "film's_largest_move_Å": 1.5}, {"top_eV": 2.31, "neighbours_at_the_top_Å": "O 1.77, O 1.88, O 1.90, O 1.94, La 2.76, La 2.97", "next_site_eV": 0.83, "neighbours_there_Å": "O 1.83, O 1.90, O 1.91, O 1.98", "guest_moves_Å": 2.4, "film's_largest_move_Å": 2.3, "lesser_sites_passed": 1}, {"top_eV": 1.7, "neighbours_at_the_top_Å": "O 1.89, O 1.90, O 2.17, O 2.29, O 2.36, O 2.46", "next_site_eV": 0.41, "neighbours_there_Å": "O 1.95, O 1.96, O 1.97, O 1.98, O 2.14", "guest_moves_Å": 2.3, "film's_largest_move_Å": 0.7, "lesser_sites_passed": 3}, {"top_eV": 2.62, "neighbours_at_the_top_Å": "O 1.77, O 1.92, O 1.92, O 2.11, O 2.34", "next_site_eV": 1.73, "neighbours_there_Å": "O 1.87, O 1.87, O 1.94, O 1.96, O 2.27", "guest_moves_Å": 2.4, "film's_largest_move_Å": 2.0, "lesser_sites_passed": 5}, {"top_eV": 2.38, "neighbours_at_the_top_Å": "O 1.86, O 1.87, O 1.90, O 2.00, O 2.74", "next_site_eV": 1.86, "neighbours_there_Å": "O 1.90, O 1.91, O 1.98, O 2.00, O 2.03", "guest_moves_Å": 1.8, "film's_largest_move_Å": 0.9}], "film's_bonds_changed_at_the_end": {"broken": {"Al–O": 1, "La–O": 15}, "made": {"Al–O": 1, "La–O": 14}}, "lasting_change_in_the_film_eV": 0.88}}, "cell 2": {"search": "9 paths that a learned potential proposed, 374 pulls and 16 bands met 217 sites and 43 converged saddles, in 19,520 force calls, of which the last 9,415 gained little or nothing.", "barrier_eV": {"r²SCAN": 3.7, "r²SCAN+rVV10": 3.71, "PBEsol": 3.17, "HSE06": 3.73, "DD-PBE0": 3.83}, "r²SCAN": {"lowest_site": {"film's_bonds_changed": {"broken": {"La–O": 5}, "made": {"La–O": 4}}, "neighbours_Å": "O 1.86, O 1.88, O 2.01, O 2.03, O 2.19, O 2.77", "guest's_Bader_charge_e": 1.84, "cell's_moment_μB": 2.0, "guest's_Hirshfeld_moment_μB": 1.7, "highest_filled_level": {"over_the_film's_valence_edge_eV": 1.67, "share_on_the_guest": 0.72}, "lowest_empty_level": {"over_the_film's_valence_edge_eV": 3.22, "share_on_the_guest": 0.57}, "film's_strain_energy_eV": 6.71, "atoms_within_3.6_Å_of_the_guest_xyz": "O -0.69 -1.72 0.18; O -0.17 0.32 -1.84; O 0.00 1.34 1.50; O 1.91 0.64 -0.26; O -2.09 0.63 0.12; Al -1.68 0.99 1.79; O 1.63 -1.38 1.76; Al 2.75 -0.62 0.61; Al -0.11 -0.86 -3.15; La -2.13 1.80 -1.97; La 0.79 3.31 0.41; La 0.93 -3.31 0.47; La -3.07 -1.58 0.38; O 0.26 -2.45 -2.48; O -2.23 -0.45 2.67"}, "highest_top": {"distance_from_the_lowest_site_Å": 9.7, "film's_bonds_changed_since_then": {"broken": {"La–O": 3}, "made": {"La–O": 5}}, "neighbours_Å": "O 1.73, O 1.82, O 1.93, O 2.69, La 2.85", "guest's_Bader_charge_e": 1.69, "cell's_moment_μB": 2.0, "guest's_Hirshfeld_moment_μB": 1.71, "highest_filled_level": {"over_the_film's_valence_edge_eV": 0.2, "share_on_the_guest": 0.71}, "lowest_empty_level": {"over_the_film's_valence_edge_eV": 1.8, "share_on_the_guest": 0.7}, "film's_strain_energy_eV": 6.89, "atoms_within_3.6_Å_of_the_guest_xyz": "O -0.44 1.67 0.01; O 1.12 -1.23 0.75; O -1.69 -0.70 -0.59; O 2.42 1.03 -0.54; Al -2.43 -1.12 0.96; La 1.91 -0.93 -1.90; La -0.64 1.53 2.58; O -2.66 0.50 1.65; O -1.37 -2.41 1.61; Al 1.78 -1.11 2.43; La -2.09 1.44 -2.19; O -0.68 -0.32 -3.31; O 0.72 -0.07 3.36; O -0.06 -3.30 -1.30"}, "hops": [{"neighbours_at_the_top_Å": "O 1.80, O 1.84, O 1.95, O 2.17, O 2.56", "neighbours_there_Å": "O 1.83, O 1.93, O 1.95, O 1.96, O 2.35", "guest_moves_Å": 2.8, "film's_largest_move_Å": 1.4, "lesser_sites_passed": 2}, {"neighbours_at_the_top_Å": "O 1.76, O 1.92, O 1.93, O 2.27, O 2.29, La 2.92", "neighbours_there_Å": "O 1.79, O 1.89, O 1.97, O 1.97, O 2.36", "guest_moves_Å": 1.2, "film's_largest_move_Å": 1.4, "lesser_sites_passed": 1}, {"neighbours_at_the_top_Å": "O 1.75, O 1.94, O 1.95, O 2.05, O 2.65", "neighbours_there_Å": "O 1.80, O 1.93, O 1.97, O 2.20, O 2.26, O 2.32, Al 2.51", "guest_moves_Å": 2.8, "film's_largest_move_Å": 1.2, "lesser_sites_passed": 4}, {"neighbours_at_the_top_Å": "O 1.71, O 1.82, O 1.87", "neighbours_there_Å": "O 1.75, O 1.88, O 1.95, O 2.07", "guest_moves_Å": 2.0, "film's_largest_move_Å": 0.5, "lesser_sites_passed": 1}, {"top_is": "the highest point of a pull or a band, as no saddle converged", "neighbours_at_the_top_Å": "O 1.78, O 1.93, O 1.96, O 1.96", "neighbours_there_Å": "O 1.79, O 1.85, O 1.91, O 1.93", "guest_moves_Å": 2.6, "film's_largest_move_Å": 1.3, "lesser_sites_passed": 2}, {"neighbours_at_the_top_Å": "O 1.73, O 1.82, O 1.93, O 2.69, La 2.85", "neighbours_there_Å": "O 1.90, O 1.94, O 1.95, O 2.00, O 2.10", "guest_moves_Å": 5.9, "film's_largest_move_Å": 1.5, "lesser_sites_passed": 6}], "film's_bonds_changed_at_the_end": {"broken": {"Al–O": 1, "La–O": 2}, "made": {"Al–O": 1, "La–O": 3}}, "lasting_change_in_the_film_eV": 0.43}}}, "doubts": ["Some of these results are doubtful; see the notes after them."], "notes_on_the_results": {"doubts": ["In cell 1 the guest leaves the film damaged, so a lower way probably exists, which may be a collective one."]}, "run_times": ["further relaxations at one charge, in r²SCAN at the searches' cutoff, in our DFT code, 2 runs (106 atoms): 169 to 192 s each on one H100.", "a stretch of the search for hops, in r²SCAN at the searches' cutoff, in our DFT code, 7 runs (106 atoms): 790 to 2,430 s each on one H100.", "searches for saddles and their ends with a learned potential, and not DFT, 6 runs (106 atoms): 368 to 862 s each on one shared H100.", "saddles from proposed paths, in r²SCAN at the searches' cutoff, in our DFT code, 3 runs (106 atoms): 269 to 424 s each on one H100.", "bands that could complete a lower chain, in r²SCAN at the searches' cutoff, in our DFT code, 3 runs (106 atoms): 67 to 145 s each on one H100.", "relaxations of the film with the guest taken out, in r²SCAN at the searches' cutoff, in our DFT code, 3 runs (105 atoms): 349 to 706 s each on 4 vCPUs (AMD EPYC 9755).", "single points in r²SCAN, with the search for lower states, in our DFT code, 9 runs (105 to 106 atoms): 84 to 1,114 s each on 8 vCPUs (AMD EPYC 9755).", "single points in r²SCAN, then r²SCAN+rVV10, then PBEsol, with the search for lower states, in our DFT code, 4 runs (106 atoms): 412 to 574 s each on 8 vCPUs (AMD EPYC 9755).", "single points in HSE06, then DD-PBE0, with the search for lower states, in our DFT code, 4 runs (106 atoms): 39 to 49 s each on one H100."]}